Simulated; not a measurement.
{"formula": "Sm2NiMnO6", "space_group": "P2_1/c", "property": "phonon spectrum", "method": {"name": "harmonic phonons by finite displacements in r²SCAN+U", "program": "Our DFT code for the forces and phonopy 4.13 for the interpolation, with our own scripts for the force constants and sums", "known_error": "In our tests of r²SCAN on magnetic insulators, mostly with a U, the highest optical frequency at Γ, without any longitudinal shift, was typically 1% from the measured one and at worst 35% (17 crystals), and the entropy, which lacks the spins' part, up to 22% too low (4)."}, "notes": ["The force constants are from frozen waves at 8 distinct wavevectors, on a superlattice that is at least 10 Å across.", "The LO–TO splitting is from Born charges and ε∞ found by perturbation theory in our DFT code with PBEsol+U, on the crystal as relaxed in PBEsol+U, with a U of 3.9 eV on Mn and 6.2 eV on Ni, so the longitudinal modes and the highest frequency are less sure than the rest.", "The optical frequencies at Γ are without the shift of the longitudinal modes.", "The sums over the modes are given whether or not the crystal survives to each temperature, and leave out anharmonicity, thermal expansion and the spins' part.", "The sums also lack the part of the 4f electrons that are held in the core.", "An instability between the calculated wavevectors could be missed, as could a weak one to a uniform strain.", "The Debye temperature is that of a Debye spectrum with the same mean frequency, and can lie far from the usual one, which rests on the sound waves.", "The dispersion's lines are in the reciprocal axes of the conventional cell, and run from Γ up to the wave that doubles the primitive cell. A point with * is interpolated, which is least sure for the lowest branches, and can make a real mode imaginary. At ζ = 0 the longitudinal modes have their shift for that direction.", "Wavevectors q are in the reciprocal axes of the conventional cell.", "Our tests of these vibrations against measurement had no crystal with a partly filled 4f shell in the core.", "The remaining notes are on the crystal's structure and ground state.", "Sm is calculated as trivalent, with its 4f electrons held in the core, so their moment and levels are left out. Its PAW file is pslibrary's, regenerated with an added f projector that was set by agreement with VASP.", "Sm's empty 4f level may really lie below the conduction band, and narrow the gap.", "In our tests on oxides, the gap in r²SCAN with a U missed measured ones by 0.5 eV on average, and was about as often too wide as too narrow.", "r²SCAN+U can choose the wrong magnetic order, or give one to a crystal that really has none."], "structure": {"cell": {"a": 5.33, "b": 5.533, "c": 9.277, "beta": 124.92}, "sites": [["Sm", "4e", 0.2351, 0.0594, 0.7494], ["Ni", "2a", 0, 0, 0], ["Mn", "2d", 0.5, 0, 0.5], ["O", "4e", 0.1666, 0.1953, 0.4547], ["O", "4e", 0.259, 0.7141, 0.4519], ["O", "4e", 0.3474, 0.0236, 0.2584]], "relaxed_in": "r²SCAN+U (U = 2.4 eV on Ni and 1.7 eV on Mn)", "starting_structure": "a calculated one from the Materials Project"}, "values": {"has_imaginary_modes": false, "highest_frequency_cm-1": 670, "optical_frequencies_at_gamma_cm-1": [93, 105, 107, 124, 133, 143, 145, 161, 168, 178, 180, 180, 188, 193, 219, 236, 251, 272, 275, 275, 276, 284, 292, 293, 295, 324, 339, 340, 350, 356, 373, 387, 402, 407, 410, 421, 437, 452, 463, 469, 475, 475, 490, 498, 506, 509, 516, 530, 531, 541, 552, 564, 570, 588, 608, 633, 647], "highest_longitudinal_frequency_at_gamma_cm-1": 660, "frequencies_at_zone_boundary_cm-1": {"q = (0, 0, 1/2)": [69, 69, 75, 75, 116, 116, 121, 121, 140, 140, 148, 148, 179, 179, 185, 185, 224, 224, 248, 248, 268, 268, 274, 274, 283, 283, 300, 300, 329, 329, 345, 345, 368, 368, 394, 394, 407, 407, 438, 438, 469, 469, 472, 472, 497, 497, 503, 503, 514, 514, 536, 536, 543, 543, 559, 559, 646, 646, 656, 656], "q = (1/2, 1/2, 1/2)": [72, 72, 90, 90, 109, 109, 116, 116, 122, 122, 154, 154, 181, 181, 197, 197, 217, 217, 243, 243, 266, 266, 277, 277, 279, 279, 298, 298, 331, 331, 349, 349, 383, 383, 400, 400, 411, 411, 427, 427, 447, 447, 466, 466, 499, 499, 505, 505, 533, 533, 546, 546, 564, 564, 584, 584, 602, 602, 639, 639], "q = (1/2, 1/2, 0)": [81, 81, 85, 85, 101, 101, 110, 110, 134, 134, 138, 138, 204, 204, 206, 206, 238, 238, 247, 247, 248, 248, 259, 259, 282, 282, 287, 287, 326, 326, 362, 362, 377, 377, 397, 397, 409, 409, 437, 437, 448, 448, 462, 462, 500, 500, 507, 507, 533, 533, 540, 540, 559, 559, 568, 568, 633, 633, 644, 644], "q = (0, 1/2, 1/2)": [87, 87, 87, 87, 100, 100, 110, 110, 132, 132, 142, 142, 212, 212, 221, 221, 228, 228, 238, 238, 243, 243, 261, 261, 270, 270, 305, 305, 321, 321, 344, 344, 372, 372, 403, 403, 429, 429, 433, 433, 459, 459, 460, 460, 504, 504, 517, 517, 519, 519, 535, 535, 539, 539, 547, 547, 648, 648, 670, 670], "q = (0, 1/2, 0)": [88, 88, 91, 91, 109, 109, 122, 122, 127, 127, 135, 135, 181, 181, 222, 222, 225, 225, 232, 232, 255, 255, 268, 268, 281, 281, 305, 305, 328, 328, 334, 334, 380, 380, 395, 395, 423, 423, 442, 442, 457, 457, 462, 462, 501, 501, 505, 505, 525, 525, 538, 538, 542, 542, 574, 574, 640, 640, 651, 651], "q = (1/2, 0, 0)": [88, 90, 101, 103, 104, 104, 111, 118, 123, 126, 127, 137, 211, 216, 219, 224, 225, 232, 235, 237, 239, 252, 263, 264, 269, 274, 294, 298, 321, 327, 347, 361, 366, 371, 383, 392, 409, 419, 433, 450, 452, 454, 459, 460, 489, 505, 513, 518, 523, 531, 531, 544, 547, 547, 556, 558, 650, 651, 662, 670], "q = (1/2, 0, 1/2)": [89, 89, 92, 92, 98, 98, 121, 121, 129, 129, 144, 144, 188, 188, 217, 217, 226, 226, 234, 234, 254, 254, 271, 271, 280, 280, 293, 293, 323, 323, 360, 360, 364, 364, 392, 392, 418, 418, 438, 438, 448, 448, 464, 464, 496, 496, 509, 509, 526, 526, 537, 537, 555, 555, 574, 574, 642, 642, 653, 653]}, "dispersion_cm-1": {"(ζ, 0, 0)": {"ζ = 0": [0, 0, 0, 93, 105, 107, 124, 133, 143, 145, 161, 168, 178, 180, 185, 193, 202, 219, 236, 251, 272, 275, 276, 284, 287, 292, 295, 320, 324, 339, 340, 350, 356, 373, 387, 402, 407, 410, 421, 446, 463, 469, 475, 475, 490, 498, 506, 509, 514, 516, 530, 531, 541, 552, 566, 588, 608, 633, 647, 648], "ζ = 1/4*": [65, 67, 84, 101, 107, 109, 120, 127, 129, 136, 139, 151, 189, 193, 197, 200, 206, 222, 241, 242, 255, 265, 273, 278, 282, 292, 296, 303, 324, 331, 348, 353, 364, 368, 394, 395, 402, 411, 436, 445, 453, 458, 467, 468, 495, 496, 507, 515, 523, 530, 532, 534, 543, 551, 555, 571, 639, 643, 647, 662], "ζ = 1/2": [88, 90, 101, 103, 104, 104, 111, 118, 123, 126, 127, 137, 211, 216, 219, 224, 225, 232, 235, 237, 239, 252, 263, 264, 269, 274, 294, 298, 321, 327, 347, 361, 366, 371, 383, 392, 409, 419, 433, 450, 452, 454, 459, 460, 489, 505, 513, 518, 523, 531, 531, 544, 547, 547, 556, 558, 650, 651, 662, 670]}, "(0, ζ, 0)": {"ζ = 0": [0, 0, 0, 93, 105, 107, 125, 133, 143, 145, 161, 168, 178, 180, 180, 188, 203, 222, 236, 251, 275, 275, 276, 276, 284, 293, 295, 320, 330, 339, 340, 350, 356, 373, 387, 404, 407, 410, 437, 448, 452, 463, 475, 475, 488, 490, 498, 509, 512, 516, 530, 531, 551, 564, 570, 588, 608, 633, 644, 647], "ζ = 1/4*": [52, 54, 71, 95, 108, 111, 123, 126, 136, 141, 146, 148, 179, 187, 195, 201, 213, 214, 243, 248, 262, 264, 273, 274, 280, 296, 298, 309, 326, 334, 339, 342, 370, 380, 390, 392, 409, 425, 440, 446, 453, 463, 465, 471, 493, 497, 502, 505, 520, 521, 524, 542, 546, 554, 570, 583, 626, 636, 641, 654], "ζ = 1/2": [88, 88, 91, 91, 109, 109, 122, 122, 127, 127, 135, 135, 181, 181, 222, 222, 225, 225, 232, 232, 255, 255, 268, 268, 281, 281, 305, 305, 328, 328, 334, 334, 380, 380, 395, 395, 423, 423, 442, 442, 457, 457, 462, 462, 501, 501, 505, 505, 525, 525, 538, 538, 542, 542, 574, 574, 640, 640, 651, 651]}, "(0, 0, ζ)": {"ζ = 0": [0, 0, 0, 93, 105, 107, 124, 133, 143, 145, 161, 168, 179, 180, 183, 193, 208, 219, 236, 251, 272, 275, 275, 276, 284, 292, 295, 324, 325, 339, 340, 350, 356, 374, 387, 402, 409, 410, 421, 451, 463, 469, 475, 475, 481, 496, 498, 506, 509, 516, 530, 531, 541, 552, 565, 588, 608, 633, 647, 660], "ζ = 1/4*": [37, 41, 69, 91, 98, 108, 123, 132, 140, 143, 156, 160, 179, 180, 183, 191, 214, 227, 239, 250, 267, 271, 274, 277, 281, 292, 295, 314, 327, 336, 338, 350, 361, 372, 390, 397, 407, 410, 427, 446, 466, 469, 471, 474, 492, 496, 498, 505, 509, 525, 525, 532, 539, 552, 562, 569, 632, 639, 647, 662], "ζ = 1/2": [69, 69, 75, 75, 116, 116, 121, 121, 140, 140, 148, 148, 179, 179, 185, 185, 224, 224, 248, 248, 268, 268, 274, 274, 283, 283, 300, 300, 329, 329, 345, 345, 368, 368, 394, 394, 407, 407, 438, 438, 469, 469, 472, 472, 497, 497, 503, 503, 514, 514, 536, 536, 543, 543, 559, 559, 646, 646, 656, 656]}}, "density_of_states": {"bin_width_cm-1": 40, "percent_of_modes": [0, 2, 10, 8, 4, 8, 10, 6, 6, 6, 6, 8, 7, 10, 3, 2, 5]}, "mean_frequency_cm-1": 344, "mean_frequency_by_element_cm-1": {"Sm": 137, "Ni": 240, "Mn": 350, "O": 429}, "debye_temperature_of_the_mean_frequency_K": 660, "widest_gap_cm-1": 14, "branch_groups": [{"branches": 12, "range_cm-1": [0, 168], "kinetic_energy_percent": {"Sm": 84}}, {"branches": 44, "range_cm-1": [178, 588], "kinetic_energy_percent": {"O": 71, "Ni": 12, "Mn": 12}}, {"branches": 4, "range_cm-1": [602, 670], "kinetic_energy_percent": {"O": 92}}], "zero_point_energy_meV_per_atom": 64.0, "vibrational_free_energy_meV_per_atom": {"50 K": 64, "100 K": 62, "200 K": 54, "298 K": 37, "600 K": -49, "1000 K": -220}, "vibrational_entropy_J_per_K_mol_atoms": {"50 K": 1.2, "100 K": 4.5, "200 K": 12.4, "298 K": 19.4, "600 K": 34.5, "1000 K": 46.8}, "isochoric_heat_capacity_J_per_K_mol_atoms": {"50 K": 2.7, "100 K": 7.6, "200 K": 15.4, "298 K": 19.4, "600 K": 23.3, "1000 K": 24.3}, "isochoric_specific_heat_at_298_K_J_per_g_K": 0.381, "mean_on_site_force_constant_N_per_m": {"Sm": 214, "Ni": 221, "Mn": 462, "O": 191}, "rms_displacement_along_one_axis_at_298_K_Å": {"Sm": 0.066, "Ni": 0.06, "Mn": 0.054, "O": 0.074}, "rms_displacement_along_one_axis_at_0_K_Å": {"Sm": 0.031, "Ni": 0.037, "Mn": 0.033, "O": 0.054}, "rms_displacement_by_axis_at_298_K_Å": {"Sm": {"a": 0.067, "b": 0.065, "c": 0.065}, "Ni": {"a": 0.061, "b": 0.061, "c": 0.059}, "Mn": {"a": 0.054, "b": 0.054, "c": 0.053}, "O": {"a": 0.074, "b": 0.075, "c": 0.074}}}, "measured": ["Measured on Sm2MnNiO6 (P21/c): highest zone-centre phonon 641 cm⁻¹ (nanostructure, Raman)."], "ground_state": {"method": "r²SCAN+U", "program": "our DFT code", "energy_above_hull_meV_per_atom": 0, "magnetic_order_without_4f_moments": "ferromagnetic"}, "notes_on_the_results": {"notes": ["The zone's boundary is listed only where a wave doubles the cell. The softest mode there has 70% of its kinetic energy on Sm and 14% on O, and moves the atoms mostly along a. Sm moves furthest.", "The forces are those of its calculated ferromagnetic order at 0 K."]}, "run_times": {"this_property": ["Our DFT code, r²SCAN+U single point, 145 runs (spin-polarised): from 21 s (20 atoms, 128 k-points) to 1.8 min (40 atoms, 4×4×4 k-mesh) on 16 vCPUs (AMD EPYC), summing to 3.1 h.", "Our DFT code, PBEsol+U single point (20 atoms, 36 k-points, spin-polarised): 27 s on 4 vCPUs (AMD EPYC).", "Our DFT code, PBEsol+U single point (20 atoms, 200 k-points, spin-polarised): 27 s on 16 vCPUs (AMD EPYC).", "Our DFT code, PBEsol+U relaxation (20 atoms, 36 k-points, spin-polarised, 6 steps): 44 s on 16 vCPUs (AMD EPYC).", "Our DFT code, PBEsol+U single point with band energies, 3 runs (20 atoms, 200 k-points, spin-polarised): from 27 s (bands at 31 k-points) to 35 s (bands at 10 k-points) on 16 vCPUs (AMD EPYC), summing to 94 s.", "Our DFT code, PBEsol+U DFPT permittivity and Born charges with their ground state (20 atoms, 72 k-points, 384-point k-mesh for the field's response in a reduced basis, spin-polarised): 6.0 min on 16 vCPUs (AMD EPYC).", "phonopy, phonon spectrum and thermal properties from given force constants (20 atoms): 7 s on 4 vCPUs (AMD EPYC).", "phonopy, phonon density of states from given force constants (20 atoms): 3 s on 4 vCPUs (AMD EPYC).", "phonopy, phonon dispersion from given force constants (20 atoms): 2 s on 4 vCPUs (AMD EPYC).", "Together these used 51 vCPU-hours."]}}